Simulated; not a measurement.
{"formula": "Bi3NbO7", "space_group": "P-1", "property": "electric field gradients and quadrupole couplings", "method": {"name": "r²SCAN", "program": "dft", "known_error": "In our tests on 74 crystals, 83 quadrupole couplings of various elements lay typically 10% from the measured ones, and within 25% four times in five, though small ones can be far off."}, "notes": ["The gradients are for atoms at rest. Vzz is the tensor's principal value of largest size. A coupling is the size of eQVzz/h, for the isotope's tabulated quadrupole moment Q (Stone, IAEA, INDC(NDS)-0833, 2021, and for Bi arXiv:2503.19488). A site's number counts its element's sites in the structure's order. The gradients are calculated with harder PAW data than usual, which can change the gradients at elements other than Bi by about a tenth.", "Spin–orbit coupling is left out, which can move the gradients at and beside Bi. In our tests it moved some heavy elements' by next to nothing, and Bi's in Bi₂Se₃ by over half.", "The remaining notes are on the crystal's structure and ground state.", "With spin–orbit coupling a gap in r²SCAN is usually too narrow, so it needn't be nearer the real one than the gap without."], "caution": "Some of these results are doubtful; see the notes after them.", "values": {"sites": {"Bi1": {"Vzz_1e21_V_per_m2": -35.4, "asymmetry": 0.28, "Vzz_axis": "at 53° to its shortest bond (to O)", "isotope": "209Bi", "quadrupole_coupling_size_MHz": 361, "highest_NQR_line_MHz": 59.7}, "Bi2": {"Vzz_1e21_V_per_m2": -57.0, "asymmetry": 0.4, "Vzz_axis": "at 18° to its shortest bond (to O)", "isotope": "209Bi", "quadrupole_coupling_size_MHz": 582, "highest_NQR_line_MHz": 95.7}, "Bi3": {"Vzz_1e21_V_per_m2": -30.8, "asymmetry": 0.46, "Vzz_axis": "at 34° to its shortest bond (to O)", "isotope": "209Bi", "quadrupole_coupling_size_MHz": 315, "highest_NQR_line_MHz": 51.6}, "Nb1": {"Vzz_1e21_V_per_m2": 5.16, "asymmetry": 0.5, "isotope": "93Nb", "quadrupole_coupling_size_MHz": 39.9, "highest_NQR_line_MHz": 6.52}, "Nb2": {"Vzz_1e21_V_per_m2": -8.99, "asymmetry": 0.87, "isotope": "93Nb", "quadrupole_coupling_size_MHz": 69.6, "highest_NQR_line_MHz": 10.8}, "O1": {"Vzz_1e21_V_per_m2": -2.13, "asymmetry": 0.63, "isotope": "17O", "quadrupole_coupling_size_MHz": 1.32, "highest_NQR_line_MHz": 0.37}, "O2": {"Vzz_1e21_V_per_m2": 4.36, "asymmetry": 0.73, "isotope": "17O", "quadrupole_coupling_size_MHz": 2.7, "highest_NQR_line_MHz": 0.746}, "O3": {"Vzz_1e21_V_per_m2": 4.52, "asymmetry": 0.38, "isotope": "17O", "quadrupole_coupling_size_MHz": 2.8, "highest_NQR_line_MHz": 0.816}, "O4": {"Vzz_1e21_V_per_m2": 3.88, "asymmetry": 0.12, "isotope": "17O", "quadrupole_coupling_size_MHz": 2.4, "highest_NQR_line_MHz": 0.718}, "O5": {"Vzz_1e21_V_per_m2": 4.73, "asymmetry": 0.55, "isotope": "17O", "quadrupole_coupling_size_MHz": 2.93, "highest_NQR_line_MHz": 0.835}, "O6": {"Vzz_1e21_V_per_m2": -4.92, "asymmetry": 0.95, "isotope": "17O", "quadrupole_coupling_size_MHz": 3.04, "highest_NQR_line_MHz": 0.812}, "O7": {"Vzz_1e21_V_per_m2": -5.78, "asymmetry": 0.68, "isotope": "17O", "quadrupole_coupling_size_MHz": 3.58, "highest_NQR_line_MHz": 0.997}}}, "structure": {"cell": {"a": 6.657, "b": 6.966, "c": 7.64, "alpha": 73.15, "beta": 88.9, "gamma": 75.6}, "sites": [["Bi", "2i", 0.2599, 0.4884, 0.3805], ["Bi", "2i", 0.2657, 0.5389, 0.8719], ["Bi", "2i", 0.4841, 0.0148, 0.7569], ["Nb", "1a", 0, 0, 0], ["Nb", "1b", 0, 0, 0.5], ["O", "2i", 0.0924, 0.9295, 0.7684], ["O", "2i", 0.1036, 0.6978, 0.1264], ["O", "2i", 0.0972, 0.697, 0.5278], ["O", "2i", 0.2752, 0.0392, 0.4337], ["O", "2i", 0.2753, 0.0501, 0.0331], ["O", "2i", 0.4736, 0.3819, 0.689], ["O", "2i", 0.4725, 0.3343, 0.1292]], "relaxed_in": "r²SCAN", "starting_structure": "a guess, made by putting other elements into another crystal's structure, and relaxing or resizing it with learned potentials"}, "ground_state": {"method": "r²SCAN", "program": "dft", "energy_above_hull_meV_per_atom": 0, "magnetic_order": "none"}, "notes_on_the_results": {"notes": ["By Löwdin's projections, Bi1's p orbital along the axis of Vzz holds 0.64 electrons, and the two across it 0.52 each on average; Bi2's p orbital along the axis of Vzz holds 0.63 electrons, and the two across it 0.50 each on average; Bi3's p orbital along the axis of Vzz holds 0.58 electrons, and the two across it 0.52 each on average. These counts move charge from anions to cations, so they compare only between sites with like neighbours, and to about 0.03 electron. In our tests an imbalance of under 0.2 electron followed the gradient poorly.", "Where the asymmetry is near 1, Vzz's sign and axis say little.", "The remaining notes are on the crystal's structure and ground state.", "Without spin–orbit coupling, a wide gap in r²SCAN of an oxide of Bi is typically within about 10% of the measured edge of absorption."]}, "run_times": {"this_property": ["r²SCAN single point with electric field gradients (22 atoms, 120 k-points, 800 eV cutoff): 46 s on 16 vCPUs (AMD EPYC).", "r²SCAN single point (22 atoms, 120 k-points): 18 s on 16 vCPUs (AMD EPYC).", "Together these used 17 vCPU-minutes."]}}